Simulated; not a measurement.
{"formula": "NaSi3BO8", "space_group": "P-1", "property": "the elastic constants, and the bulk, shear and Young's moduli", "method": {"name": "small strains, starting from the crystal as relaxed in vdW-DF3-opt2", "program": "VASP 6.6.1", "run_in": "vdW-DF3-opt2", "as_run": ["VASP strained the relaxed crystal, in vdW-DF3-opt2."], "by_quantity": ["bulk modulus: vdW-DF3-opt2, Hill's mean"], "in_general": "The cell is strained slightly along each independent direction, its atoms are relaxed, and the elastic constants are read from the stresses, in the ground state's own method and magnetic order. The moduli are Hill's means for a dense polycrystal at 0 K. They say how a perfect crystal gives at first, and nothing of when it yields or breaks. Our DFT code, VASP or ABINIT gives the forces and stresses, and our own scripts fit the constants to them. Outside our DFT code they also relax the atoms, and they correct VASP's stress for its cutoff."}, "notes": ["VASP strained the relaxed crystal, in vdW-DF3-opt2."], "values": {"bulk_modulus_in_GPa": 75, "shear_modulus_in_GPa": 48, "Young's_modulus_in_GPa": 118}, "structure": {"cell": {"a": 6.838, "b": 7.195, "c": 7.463, "alpha": 115.65, "beta": 100.64, "gamma": 106.88}, "sites": [["Na", "2i", 0.1313, 0.2635, 0.2468], ["Si", "2i", 0.2091, 0.8158, 0.1964], ["Si", "2i", 0.3196, 0.8005, 0.6003], ["Si", "2i", 0.3539, 0.5431, 0.8169], ["B", "2i", 0.2218, 0.1713, 0.8526], ["O", "2i", 0.0037, 0.1415, 0.8727], ["O", "2i", 0.2007, 0.705, 0.3475], ["O", "2i", 0.2131, 0.9398, 0.7535], ["O", "2i", 0.2334, 0.6483, 0.9797], ["O", "2i", 0.2715, 0.2735, 0.7266], ["O", "2i", 0.2748, 0.5651, 0.6056], ["O", "2i", 0.382, 0.3133, 0.0753], ["O", "2i", 0.4171, 0.0644, 0.3283]], "relaxed_in": "vdW-DF3-opt2", "starting_structure": "a measured one from the Crystallography Open Database"}, "notes_on_the_results": {"notes": ["Elastic constants in GPa (atoms relaxed under strains of about 1%, x along a and y in the plane of a and b): C₁₁ = 214, C₁₂ = 13.4, C₁₃ = 49.9, C₂₂ = 165, C₂₃ = 47.0, C₃₃ = 117, C₄₄ = 56.3, C₅₅ = 38.0, C₆₆ = 37.3, C₁₄ = 1.8, C₁₅ = 13.5, C₁₆ = 8.6, C₂₄ = −30.3, C₂₅ = 6.1, C₂₆ = −10.7, C₃₄ = −19.7, C₃₅ = 6.2, C₃₆ = 5.3, C₄₅ = 0.1, C₄₆ = 7.5, C₅₆ = −3.3.", "A polycrystal, by Hill's mean: bulk modulus 74.6 GPa, shear modulus 47.6 GPa, Young's modulus 118 GPa, Poisson's ratio 0.24."]}, "run_times": {"this_calculation": ["The learned potential PET-OMat, finite-difference Hessian to precondition DFT's relaxation, 13 runs (26 atoms): 12 to 15 s each on 4 vCPUs (AMD EPYC), summing to 3.0 min.", "VASP, vdW-DF3-opt2 relaxation in a fixed cell for the elastic constants, 13 runs (26 atoms, 64 k-points): from 4.2 min (3 steps) to 13 min (4 steps) on 32 vCPUs, summing to 85 min.", "Together these used 45 vCPU-hours."]}}